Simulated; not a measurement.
{"formula": "FeP2", "space_group": "Pnnm", "property": "point defect", "of": {"defect": "P vacancy"}, "method": {"name": "HSE06 supercell at one k-point, with the atoms held where r²SCAN left them after a search in PBEsol, and corrected for its size", "program": "VASP 6.6.1, with our DFT code for the band gap and the permittivities, and pydefect 0.10.1 for the correction"}, "notes": ["Charges from +3 to −1 were calculated, in a supercell of 72 atoms whose images lie 9.9 Å apart. There, at one mean-value k-point, away from Γ, VASP relaxed 14 defect structures with PBEsol, and then, with r²SCAN, the best at each charge that the defect held. A relaxation stops, often at its first step in the second functional, once it is predicted to gain under 4 meV more in the first or 8 meV in the second, and that gain is counted. One that runs out of steps may have up to 50 meV left. The size correction (after Kumagai and Oba) uses a static permittivity of 27 to 37 by axis.", "Each charge's spin was chosen at a k-point that splits degenerate levels, and in PBEsol unless another came close there, so a higher one may be the true one.", "HSE06 may make the gap of a non-magnetic compound of Fe far too wide, as it does pyrite's by over 1 eV, so levels may lie nearer one edge or both than is given."], "caution": "Some of these results are doubtful; see the notes after them.", "structure": {"cell": {"a": 4.928, "b": 5.633, "c": 2.718}, "sites": [["Fe", "2a", 0, 0, 0], ["P", "4g", 0.1713, 0.3692, 0]], "relaxed_in": "r²SCAN", "starting_structure": "a calculated one from the Materials Project"}, "values": {"host_band_gap_eV": 1.57}, "ground_state": {"method": "r²SCAN", "program": "our DFT code", "energy_above_hull_meV_per_atom": 0, "magnetic_order": "none"}, "notes_on_the_results": {"notes": ["VASP then ran HSE06 on five of the defect's structures and on the perfect cell, with the atoms held. Those are the states that were stable in r²SCAN or might become so, and the hybrid hasn't tested any other charge. The valence-band top is the perfect cell's highest level, moved by r²SCAN's step from its k-point to the true top, and the gap of 1.6 eV is HSE06's by our DFT code.", "As the Fermi level rises through the gap, the defect's charge seems to go from +3 to +2, then 0. (+3/+2) isn't settled, and came out 0.64 eV above the valence-band top and 0.93 eV below the conduction-band bottom. (+2/0) isn't settled, and came out 1.12 eV above the valence-band top and 0.45 eV below the conduction-band bottom. It takes more than one electron at once, but there the charge +1 lies 0.01 eV higher, so near that a negative U isn't shown. No negative state was found to be stable in the gap.", "Counting from the valence-band top, the study from r²SCAN's energies, in the same gap, has (+3/+2) at 0.30 eV; (+2/+1) at 0.65 eV; (+1/0) at 0.88 eV; (0/−1) at 1.02 eV.", "At a charge of 0, with one unpaired electron, its 3 nearest Fe (at first 2.24 Å away) move about 0.1 Å outwards, and its 3 nearest P (at first 2.24 to 2.72 Å away) move by up to 0.3 Å outwards and 0.1 Å inwards. At a charge of +2, with three unpaired electrons, its 3 nearest Fe (at first 2.24 Å away) move by under 0.05 Å on average, and its 3 nearest P (at first 2.24 to 2.72 Å away) move by up to 0.4 Å outwards and 0.1 Å inwards. At a charge of +3, with four unpaired electrons and 40% of the atoms' spin on four Fe, its 3 nearest Fe (at first 2.24 Å away) move about 0.15 Å outwards, and its 3 nearest P (at first 2.24 to 2.72 Å away) move by up to 0.3 Å outwards and 0.1 Å inwards.", "At a charge of +3, HSE06 leaves a force of 1.0 eV/Å, net of any in the perfect cell, on an atom, so that state might gain up to some tenths of an eV by relaxing.", "At a charge of +3, +2 and 0 the host's own atoms have taken moments in the hybrid, which the runs without spin lack. That can make it far too stable, so these levels and energies can't be trusted.", "The remaining notes are on the crystal's structure and ground state.", "At its size, the gap in r²SCAN is typically 20 to 40% too narrow, by our tests, and can be under half the real one."], "on_the_method": {"known_error": "This sort of defect wasn't checked systematically, but donors' levels deeper than 0.1 eV were 0.3 eV from measured ones on average, and anion vacancies' 0.5 eV."}}, "run_times": {"this_property": ["Our DFT code, r²SCAN single point (6 atoms, 108 k-points): 5 s on 4 vCPUs (AMD EPYC).", "Our DFT code, HSE06 single point with band energies (6 atoms, 250 k-points, bands at 5 k-points): 66 s on 16 vCPUs (AMD EPYC).", "Our DFT code, r²SCAN single point with band energies (6 atoms, 270 k-points, bands at 4 k-points): 5 s on 4 vCPUs (AMD EPYC).", "Our DFT code, r²SCAN DFPT Γ-point phonons, permittivity and Born charges with their ground state (6 atoms, 320 k-points, further k-points of its own for the field's response): 24 s on 16 vCPUs (AMD EPYC).", "pydefect, finite-size charge corrections, 20 runs: 2 to 3 s each on 4 vCPUs (AMD EPYC), summing to 47 s.", "Its runs, timed or not, include those on the perfect crystal, and the semilocal search for the defect's structures."]}}